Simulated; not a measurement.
{"title": "A matched pair for the selective deposition of HfO₂: HfCp(OMe)₃, with SiMe₂(NMe₂)₂ as the inhibitor, on Cu(111) and on HfO₂", "precursor": "HfCp(OMe)₃ [(cyclopentadienyl)trimethoxohafnium]", "inhibitor": "SiMe₂(NMe₂)₂ [bis(dimethylamino)dimethylsilane]", "co-reactant": "H₂O [water]", "series": ["Selective deposition: each precursor, after SiMe₂(NMe₂)₂ [bis(dimethylamino)dimethylsilane], on two surfaces. The first is bare Cu(111), and the second is amorphous HfO₂ with 6.7 OH per nm²", "Selective deposition: HfCp(OMe)₃ [(cyclopentadienyl)trimethoxohafnium], after each inhibitor, on two surfaces. The first is bare Cu(111), and the second is amorphous HfO₂ with 6.7 OH per nm²"], "method": "Plane-wave PAW DFT, on periodic slabs. Learned potentials quenched any glass and proposed the poses and paths, and r²SCAN+rVV10 refined the lowest, so it gives the structures, bond lengths and charges. The other functionals' energies are single points on those structures, with hybrids only where the slab has a gap. A lower pose or path may exist, and only a few sorts of first reaction were searched. On a layer those were up to three sorts at what is left of the surface, and one attack on the inhibitor.", "known_errors": "Such calculations failed our test of whether they predict a measured selectivity. A kinetic rule, which we fixed beforehand, turned their energies into a call of growth on one surface, on the other, or with no selectivity. It was right for 22 of 50 published cases (44%), where always saying “no selectivity” is right for 25. Of the 25 selective cases it got 6 and had 3 backwards, and it called 9 of the other 25 selective. Where all the functionals agreed it was right for 19 of 38. On 24 further cases it got 11, as does that same guess. This tests the slabs, the energies and that rule together, and says nothing of any one energy's accuracy. The simpler comparisons of rates that are given here weren't tested themselves, and neither they nor the methods' agreement should be read as a forecast of whether or where a film grows. Each surface is one small, ideal patch, which is taken to stay as it is. A rate is that of the most reactive site that was found, however scarce, so a face with few such sites can seem as reactive as one with many. Steps, grain boundaries, dirt, later reactions, the precursor's decomposition in the gas and the growth of nuclei are left out, so a ratio of first steps' rates isn't a film's selectivity. This method's transition states missed our check against measurements: r²SCAN+rVV10 put 18 of 19, mostly of small molecules on silicon and metals, lower against the gas than experiments do, and was off by 0.38 eV on average (76% of their mean size, or 3.7 decades in a rate at 250 °C), and rev-vdW-DF2 by 0.30 eV (59%). A second check judged r²SCAN+rVV10's mean errors by pass marks that we fixed beforehand. Its measurements are mostly of small molecules, and its desorptions mostly of weakly bound ones, near 200 K. The 55 free-energy barriers to desorption from metals were 22% off, mostly too high, which passes, but is no better than guessing one value for all (rev-vdW-DF2 was 30% off, mostly too low, and misses). Without Au and Ag r²SCAN+rVV10's error is 32%, which would miss. The 31 on bare oxides and graphite were 18% off, which passes (rev-vdW-DF2 was 29% off, and misses). The 20 prefactors of desorption were 1.5 decades off, mostly too high, which only just passes, but is no better than guessing one value for all. The 16 free-energy barriers to a first reaction on metals were 26% off, mostly too low, which misses (rev-vdW-DF2 was 26% off, mostly too low, and misses). The 14 free-energy barriers to a layer's decomposition on metals were 51% off, mostly too high, which misses, and is no better than guessing one value for all (rev-vdW-DF2 was 50% off, and misses). The worst was four times too high, in a perfect layer that left its fragments no free site, and 3 more layers gave no value. The 10 chances that a precursor reacts at a collision were 4.2 decades off, too high in 8, which misses, and is no better than guessing one value for all (rev-vdW-DF2 was 4.0 decades off, too high in 8, and misses). About half of those references are our estimates from the dose that saturates a face, whereas the calculation is for its best site. The 12 chances that H₂ or CH₄ reacts at a collision with a metal were 1.6 decades off, too high in 12, which passes (rev-vdW-DF2 was 1.0 decades off, too high in 10, and passes). The 43 full layers' densities were 27% off, which misses. On metals the outcome was right for 42 of 43 molecules that react on heating, and 18 of 27 that leave whole, which misses. Another 5 of its slowest cases hadn't ended. No rate was checked for a precursor of Mo, Ru or Hf, on a native oxide, or for any precursor on a layer.", "definitions": "Energies are electronic ones, in eV, with no zero-point term. A binding energy, a top and a reaction energy count from the surface and the molecule apart, and are negative where they lie lower. A reaction's top is its highest saddle, or what stands in for one, and its products may lie higher still. Its barrier is that top above the whole molecule's bound state, as it's given. No barrier was searched between that state and the gas or a path's start, so the desorption barrier is taken as the binding's size. A reaction's values are those of the site where its path was followed, and its product may lie lower at another. A table of the fastest reaction's rates takes each method's own fastest at each temperature. But on a layer each reaction's way in from the gas was followed too, and gives the top where it's the harder step. A layer's loss counts from the intact layer, with any co-reactant apart. It's that of one of the better-held molecules, so a weaker one may go sooner, and the last ones later. A method that has no value for it is given r²SCAN+rVV10's in the fates. Those and the uptakes are a freshly dosed layer's, before any co-reactant. A star marks what is bound to the surface, and ·H a molecule or ligand that has taken up a hydrogen.", "rates": {"about": "Rates are by transition-state theory, from each named method's energies on r²SCAN+rVV10's structures, with a value for each temperature. The spread is the range of the methods' logarithms. rev-vdW-DF2 and optB88-vdW are close kin, so their agreement shows little. Gases are ideal, with their translation, rigid rotation, symmetry number and spin. Calculated vibrations are r²SCAN+rVV10's harmonic ones, of the whole molecule and of the surface's light atoms that it engages. A small imaginary one counts as real, and any under 50 cm⁻¹ is raised to that. Estimated vibrations come from a rule of ours, which turns a gas's rigid motions into soft vibrations and is fitted to calculated ones, so their prefactors are only typical ones. On 919 calculated states, most of them outside that fit, it misses the free energy's thermal part by 12% on average (about 13-fold in a rate at 280 °C), and by far more with bulky ligands, so it's shifted to match a like calculated state where there is one. For a bulky precursor that is bonded or reacting on an insulator's layer, that shift instead comes from fits of ours to how tightly its structure is held, made on about 4,000 calculated states. With each face left out in turn, they miss those states' thermal part by 5% on average (about threefold in a rate at 250 °C). They're less sure in the most crowded states, and at a top that is no saddle. Every site is taken to cover 0.2 nm², to match the calculated one, to ignore its neighbours and to trap each molecule that strikes it while it's empty. Desorption follows from that by detailed balance. “At once” marks a constant over kT/h, about 10¹³ s⁻¹, where this theory fails and no spread is given. A reaction's rate is how fast an unreacted site is converted for good, if that were its only reaction. A product can fall back until its by-product leaves, or until a further step uses it up, which is assumed to take a second. Only the time that a site spends unreacted is counted, so a rate can exceed that step's. A layer's group that leaves as a molecule counts as lost only once it's in the gas. An H atom that splits off an arriving molecule on a metal is assumed not to return. The rate includes the wait for a molecule, so it can't exceed the collisions, and methods that all reach that limit may still differ on the barrier. Tunnelling, other conformers and a weakly bound molecule's free gliding are left out, so the spread isn't the whole error. These are single steps on an ideal face, and not rates of growth.", "celsius": [150, 250, 350], "pressures_Pa": {"precursor": 10, "inhibitor": 100, "co-reactant": 100}}, "surfaces": {"Cu(111)": {"is": "bare Cu(111)", "work_function_eV": {"r²SCAN+rVV10": 4.93}}, "HfO₂": {"is": "amorphous HfO₂ with 6.7 OH per nm²", "note": "This is one patch of 1.2 nm² of one glass, whose sites differ from each other and from other patches'.", "slab's_band_edges_from_the_vacuum_eV": {"r²SCAN+rVV10": {"highest_filled": -5.69, "lowest_empty": -1.4}, "HSE06-D3(BJ)": {"highest_filled": -6.39, "lowest_empty": -1.07}}}}, "precursor_on_the_clean_surfaces": {"Cu(111)": {"cell": "0.88 nm², 64 atoms before the gas, 4×4 k-points and 540 eV", "whole_molecule": {"held_by": "2 bonds between its Hf and the face's Cu and 2 bonds between its O and the face's Cu", "shortest_distances_Å": {"its Hf to the face's Cu": 2.89, "its O to the face's Cu": 2.01}, "its_most_stretched_bond": "Hf–O, by 8%", "bader_charge_of_the_bound_molecule_e": -0.11, "binding_energy_eV": {"r²SCAN+rVV10": -1.34, "rev-vdW-DF2": -0.82, "optB88-vdW": -1.05, "spread": "0.52 eV (39%)"}, "vibrations": "calculated", "desorption": {"log10_prefactor_per_second_at_250_C": 20.2, "log10_rate_constant_per_second": {"r²SCAN+rVV10": [5.1, 8.0, 10.0], "rev-vdW-DF2": [11.3, 13.0, "at once"], "optB88-vdW": [8.6, 10.8, 12.3], "spread": [6.2, 5.0, null]}}}, "fastest_reaction_by_r²SCAN+rVV10_at_250_C": {"equation": "HfCp(OMe)₃ → Hf(OMe)₃* + C₅H₅*", "doubts": ["Some of these results are doubtful; see the notes after them."], "sort": "scission of its Hf–C₅H₅ bond", "lengths_at_its_top_Å": {"Hf–C, parting": 3.68}, "bader_charge_of_the_gas's_atoms_at_its_end_e": 0.06, "reaction_energy_eV": {"r²SCAN+rVV10": -1.65, "rev-vdW-DF2": -1.14, "optB88-vdW": -1.29, "spread": "0.51 eV (31%)"}, "vibrations": "calculated", "log10_prefactor_per_second_at_250_C": 12.6, "notes_on_the_results": {"doubts": ["On its path the molecule comes near its periodic image, so the values include that contact."]}}, "other_reactions": [{"equation": "HfCp(OMe)₃ → Hf(C₅H₅)(OMe)₂* + OMe*", "doubts": ["Some of these results are doubtful; see the notes after them."], "r²SCAN+rVV10": {"reaction_energy_eV": -1.08}, "notes_on_the_results": {"doubts": ["At 250 °C its product mostly falls back.", "On its path the molecule comes near its periodic image, so the values include that contact.", "Its reaction energy is that of a lower form of the product, to which no way was calculated."]}}, {"equation": "HfCp(OMe)₃ → C₈H₁₃HfO₃* + H*, by C–H scission", "doubts": ["Some of these results are doubtful; see the notes after them."], "r²SCAN+rVV10": {"reaction_energy_eV": -1.22}, "notes_on_the_results": {"doubts": ["On its path the molecule comes near its periodic image, so the values include that contact.", "Its reaction energy is that of a lower form of the product, to which no way was calculated."]}}]}, "HfO₂": {"cell": "1.19 nm², 105 atoms before the gas, 1×1 k-points and 540 eV", "whole_molecule": {"held_by": "2 bonds between its O and the face's Hf, 2 bonds between its Hf and the face's O and 2 hydrogen bonds between its O and the face's H", "shortest_distances_Å": {"its O to the face's Hf": 2.15, "its Hf to the face's O": 2.15, "its O to the face's H": 1.72}, "its_most_stretched_bond": "Hf–O, by 13%", "bader_charge_of_the_bound_molecule_e": 0.02, "binding_energy_eV": {"r²SCAN+rVV10": -2.9, "rev-vdW-DF2": -2.28, "optB88-vdW": -2.66, "HSE06-D3(BJ)": -2.79, "ωB97M-V": -3.03, "spread": "0.75 eV (26%)"}, "vibrations": "calculated", "desorption": {"log10_prefactor_per_second_at_250_C": 24.8, "log10_rate_constant_per_second": {"r²SCAN+rVV10": [-8.3, -2.0, 2.3], "rev-vdW-DF2": [-0.9, 4.0, 7.3], "optB88-vdW": [-5.4, 0.3, 4.3], "HSE06-D3(BJ)": [-6.9, -0.8, 3.3], "ωB97M-V": [-9.8, -3.2, 1.3], "spread": [8.9, 7.2, 6.0]}}}, "fastest_reaction_by_r²SCAN+rVV10_at_250_C": {"equation": "O–H* + HfCp(OMe)₃ → O–Hf(C₅H₅)(OMe)₂* + MeOH", "sort": "exchange of its OMe with the face's O–H", "lengths_at_its_top_Å": {"O–H, parting": 1.33, "H–O, forming": 1.14, "Hf–O, forming": 2.13}, "reaction_energy_with_the_by_product_in_the_gas_eV": {"r²SCAN+rVV10": -1.42, "rev-vdW-DF2": -1.11, "optB88-vdW": -1.35, "HSE06-D3(BJ)": -1.52, "ωB97M-V": -1.5, "spread": "0.41 eV (29%)"}, "the_same_with_the_product_settled_to_a_lower_form_which_the_rates_do_not_use_eV": {"r²SCAN+rVV10": -1.6, "rev-vdW-DF2": -1.27, "optB88-vdW": -1.51, "HSE06-D3(BJ)": -1.71, "ωB97M-V": -1.67, "spread": "0.44 eV (27%)"}, "vibrations": "calculated", "log10_prefactor_per_second_at_250_C": 13.7, "notes_on_the_results": {"doubts": ["A neighbouring proton served, and at the path's end its group hasn't got the reacting group's own in return."]}}, "other_reactions": [{"equation": "O–H* + HfCp(OMe)₃ → O–Hf(OMe)₃* + CpH", "r²SCAN+rVV10": {"reaction_energy_with_the_by_product_in_the_gas_eV": -1.61, "the_same_with_the_product_settled_to_a_lower_form_which_the_rates_do_not_use_eV": -1.75}}, {"equation": "HfCp(OMe)₃ → Hf(C₅H₅)(OMe)₂* + OMe*", "r²SCAN+rVV10": {"reaction_energy_eV": -2.4}, "notes_on_the_results": {"doubts": ["At 250 °C its product mostly falls back.", "A path with a saddle 0.42 eV lower was passed over, for its poorer product or its other stages."]}}]}}, "inhibitor_on_the_clean_surfaces": {"Cu(111)": {"cell": "0.88 nm², 64 atoms before the gas, 4×4 k-points and 510 eV", "whole_molecule": {"held_by": "no bond or hydrogen bond, going by distances", "shortest_distances_Å": {"its N to the face's Cu": 2.35}, "its_most_stretched_bond": "Si–N, by 3%", "bader_charge_of_the_bound_molecule_e": 0.01, "binding_energy_eV": {"r²SCAN+rVV10": -1.16, "rev-vdW-DF2": -0.77, "optB88-vdW": -0.94, "spread": "0.39 eV (34%)"}, "vibrations": "calculated", "desorption": {"log10_prefactor_per_second_at_250_C": 19.7, "log10_rate_constant_per_second": {"r²SCAN+rVV10": [6.9, 9.4, 11.0], "rev-vdW-DF2": [11.5, "at once", "at once"], "optB88-vdW": [9.5, 11.5, 12.8], "spread": [4.6, null, null]}}}, "fastest_reaction_by_r²SCAN+rVV10_at_250_C": {"equation": "SiMe₂(NMe₂)₂ → C₆H₁₇N₂Si* + H*, by C–H scission", "doubts": ["Some of these results are doubtful; see the notes after them."], "sort": "scission of one of its C–H bonds", "lengths_at_its_top_Å": {"C–H, parting": 1.96}, "bader_charge_of_the_gas's_atoms_at_its_end_e": -0.38, "reaction_energy_eV": {"r²SCAN+rVV10": -0.47, "rev-vdW-DF2": -0.07, "optB88-vdW": -0.18, "spread": "0.40 eV (85%)"}, "vibrations": "calculated", "log10_prefactor_per_second_at_250_C": 14.9, "notes_on_the_results": {"doubts": ["By r²SCAN+rVV10 at 250 °C its H could return within a second, so its rate holds only if that H is carried off.", "Its reaction energy is that of a lower form of the product, to which no way was calculated."]}}, "other_reactions": [{"equation": "SiMe₂(NMe₂)₂ → SiMe₂(NMe₂)* + NMe₂*", "doubts": ["Some of these results are doubtful; see the notes after them."], "r²SCAN+rVV10": {"reaction_energy_eV": -0.65}, "notes_on_the_results": {"doubts": ["At 250 °C its product mostly falls back.", "Another proposed path, which might be lower, came to nothing in DFT.", "On its path the molecule comes near its periodic image, so the values include that contact.", "Its reaction energy is that of a lower form of the product, to which no way was calculated."]}}]}, "HfO₂": {"cell": "1.19 nm², 105 atoms before the gas, 1×1 k-points and 540 eV", "whole_molecule": {"held_by": "1 bond between its N and the face's Hf", "shortest_distances_Å": {"its N to the face's Hf": 2.64}, "its_most_stretched_bond": "Si–N, by 5%", "bader_charge_of_the_bound_molecule_e": 0.03, "binding_energy_eV": {"r²SCAN+rVV10": -1.23, "rev-vdW-DF2": -0.95, "optB88-vdW": -1.27, "HSE06-D3(BJ)": -1.35, "ωB97M-V": -1.39, "spread": "0.44 eV (36%)"}, "vibrations": "calculated", "desorption": {"log10_prefactor_per_second_at_250_C": 19.9, "log10_rate_constant_per_second": {"r²SCAN+rVV10": [6.8, 9.3, 11.0], "rev-vdW-DF2": [10.1, 12.0, "at once"], "optB88-vdW": [6.4, 9.0, 10.7], "HSE06-D3(BJ)": [5.3, 8.1, 10.0], "ωB97M-V": [5.0, 7.8, 9.7], "spread": [5.1, 4.2, null]}}}, "fastest_reaction_by_r²SCAN+rVV10_at_250_C": {"equation": "O–H* + SiMe₂(NMe₂)₂ → O–SiMe₂(NMe₂)* + HNMe₂", "sort": "exchange of its NMe₂ with the face's O–H", "lengths_at_its_top_Å": {"O–H, parting": 1.02, "H–N, forming": 1.61, "Si–O, forming": 2.42}, "reaction_energy_with_the_by_product_in_the_gas_eV": {"r²SCAN+rVV10": -1.39, "rev-vdW-DF2": -1.27, "optB88-vdW": -1.4, "HSE06-D3(BJ)": -1.47, "ωB97M-V": -1.35, "spread": "0.20 eV (14%)"}, "desorption_barrier_of_the_by_product_eV": {"r²SCAN+rVV10": 0.76, "rev-vdW-DF2": 0.74, "optB88-vdW": 0.87, "HSE06-D3(BJ)": 0.85, "ωB97M-V": 0.75, "spread": "0.13 eV (17%)"}, "vibrations": "calculated", "log10_prefactor_per_second_at_250_C": 11.0}, "other_reactions": [{"equation": "SiMe₂(NMe₂)₂ → SiMe₂(NMe₂)* + NMe₂*", "doubts": ["Some of these results are doubtful; see the notes after them."], "r²SCAN+rVV10": {"reaction_energy_eV": -0.83}, "notes_on_the_results": {"doubts": ["At 250 °C its product mostly falls back.", "Its reaction energy is that of a lower form of the product, to which no way was calculated."]}}]}}, "inhibitor_layers": {"Cu(111)": {"form": "a layer of SiC₆H₁₇N₂ from SiMe₂(NMe₂)₂, held by C–Cu bonds (SiMe₂(NMe₂)₂ → SiC₆H₁₇N₂* + ½ H₂)", "molecules_in_the_cell": 3, "molecules_per_nm2": 2.0, "height_Å": 6.1, "bonds_to_the_face": {"C–Cu": {"for_each_molecule": 1.7, "mean_Å": 2.16}, "N–Cu": {"for_each_molecule": 0.7, "mean_Å": 2.19}}, "share_of_the_face_hidden_from_above": 0.95, "widest_opening_from_above_Å": 1.1, "widest_opening_with_one_missing_Å": 5.5, "energy_of_adding_the_first_eV": {"r²SCAN+rVV10": -0.42, "rev-vdW-DF2": 0.03, "optB88-vdW": -0.05, "spread": "0.45 eV (107%)"}, "notes_on_the_results": {"doubts": ["By r²SCAN+rVV10 this form wouldn't be taken up in 100 s at 100 Pa and then stay for a second, between 100 and 300 °C, so the layer may not form.", "At 200 °C, with the inhibitor at 100 Pa and what it gives off at 0.1 Pa, this layer's free energy is about 1.4 eV a cell above that of the clean face, by r²SCAN+rVV10 and a lone molecule's thermal terms. So it would fill only with more of the inhibitor, or less of that gas."]}}, "HfO₂": {"form": "a layer of SiC₄H₁₂N from SiMe₂(NMe₂)₂, held by Si–O bonds, in place of some of the face's H (SiMe₂(NMe₂)₂ + H* → SiC₄H₁₂N* + C₂H₇N)", "molecules_in_the_cell": 2, "molecules_per_nm2": 1.7, "height_Å": 3.8, "bonds_to_the_face": {"Si–O": {"for_each_molecule": 1.0, "mean_Å": 1.63}}, "hydrogen_bonds": {"the face's O–H to its N": {"for_each_molecule": 1.0, "mean_Å": 1.73}}, "share_of_the_face_hidden_from_above": 0.65, "widest_opening_from_above_Å": 3.9, "widest_opening_with_one_missing_Å": 8.4, "face's_protons_left_in_the_cell": {"O–H": 6}, "energy_of_adding_the_first_eV": {"r²SCAN+rVV10": -1.39, "rev-vdW-DF2": -1.26, "optB88-vdW": -1.4, "HSE06-D3(BJ)": -1.47, "ωB97M-V": -1.35, "spread": "0.21 eV (15%)"}, "loss_by_heat": {"equation": "C₄H₁₂NOSi* + H* → C₄H₁₃NOSi", "note": "In r²SCAN+rVV10 its top is crossed far faster than this, and the rate is set by the escape of what leaves.", "reaction_energy_with_the_by_product_adsorbed_eV": {"r²SCAN+rVV10": 0.96, "rev-vdW-DF2": 1.02, "optB88-vdW": 0.99, "HSE06-D3(BJ)": 0.99, "ωB97M-V": 0.86, "spread": "0.16 eV (17%)"}, "reaction_energy_with_the_by_product_in_the_gas_eV": {"r²SCAN+rVV10": 2.64, "rev-vdW-DF2": 2.44, "optB88-vdW": 2.71, "HSE06-D3(BJ)": 2.67, "ωB97M-V": 2.68, "spread": "0.27 eV (10%)"}, "vibrations": "calculated", "log10_rate_per_molecule_per_second": {"r²SCAN+rVV10": [-11.4, -5.6, -1.7], "rev-vdW-DF2": [-9.0, -3.6, 0.0], "optB88-vdW": [-12.2, -6.2, -2.2], "HSE06-D3(BJ)": [-11.7, -5.9, -1.9], "ωB97M-V": [-11.9, -6.0, -2.0], "spread": [3.2, 2.6, 2.2]}}, "loss_by_H₂O": {"equation": "C₄H₁₂NOSi* + H₂O → C₄H₁₃NOSi + OH*", "note": "In r²SCAN+rVV10 its top is crossed far faster than this, and the rate is set by the escape of what leaves.", "reaction_energy_with_the_by_product_adsorbed_eV": {"r²SCAN+rVV10": -0.1, "rev-vdW-DF2": -0.01, "optB88-vdW": -0.12, "HSE06-D3(BJ)": -0.01, "ωB97M-V": -0.11, "spread": "0.11 eV (110%)"}, "reaction_energy_with_the_by_product_in_the_gas_eV": {"r²SCAN+rVV10": 0.99, "rev-vdW-DF2": 0.94, "optB88-vdW": 1.13, "HSE06-D3(BJ)": 1.14, "ωB97M-V": 1.01, "spread": "0.20 eV (20%)"}, "vibrations": "calculated", "log10_rate_per_molecule_per_second": {"r²SCAN+rVV10": [-3.0, -0.9, 0.6], "rev-vdW-DF2": [-2.5, -0.4, 0.9], "optB88-vdW": [-4.8, -2.3, -0.6], "HSE06-D3(BJ)": [-4.9, -2.4, -0.7], "ωB97M-V": [-3.3, -1.1, 0.4], "spread": [2.4, 2.0, 1.6]}}}}, "precursor_on_a_full_layer": {"Cu(111)": "It wasn't calculated, since this layer isn't shown to stay at any of these temperatures, by any of the methods."}, "precursor_on_a_layer_with_one_molecule_missing": {"Cu(111)": "It wasn't calculated, since this layer isn't shown to stay at any of these temperatures, by any of the methods.", "HfO₂": {"cell": "1.19 nm², with 122 atoms in the slab and its layer, 1×1 k-points and a cutoff of 540 eV", "not_searched": ["The clean face's reaction HfCp(OMe)₃ → Hf(C₅H₅)(OMe)₂* + OMe* wasn't searched here."], "whole_molecule": {"held_by": "bonding of its Hf to the face's O, bonding of its O to the face's Hf and hydrogen bonding of its O to the face's H", "shortest_distances_Å": {"its O to the face's Hf": 2.28, "its Hf to the face's O": 2.21}, "height_of_its_Hf_above_the_undisturbed_layer's_highest_heavy_atom_Å": -2.6, "bader_charge_of_the_bound_molecule_e": 0.0, "binding_energy_eV": {"r²SCAN+rVV10": -2.04, "rev-vdW-DF2": -1.54, "optB88-vdW": -1.99, "HSE06-D3(BJ)": -2.01, "ωB97M-V": -2.23, "spread": "0.69 eV (34%)"}, "vibrations": "estimated", "desorption": {"log10_prefactor_per_second_at_250_C": 23.0, "log10_rate_constant_per_second": {"r²SCAN+rVV10": [0.0, 4.4, 7.4], "rev-vdW-DF2": [6.0, 9.2, 11.4], "optB88-vdW": [0.7, 4.9, 7.8], "HSE06-D3(BJ)": [0.4, 4.7, 7.6], "ωB97M-V": [-2.2, 2.7, 5.9], "spread": [8.2, 6.5, 5.5]}}}, "fastest_reaction_by_r²SCAN+rVV10_at_250_C": {"equation": "O–H* + HfCp(OMe)₃ → O–Hf(C₅H₅)(OMe)₂* + MeOH", "sort": "exchange of its OMe with the face's O–H", "lengths_at_its_top_Å": {"O–H, parting": 1.16, "H–O, forming": 1.24, "Hf–O, forming": 2.07}, "reaction_energy_with_the_by_product_in_the_gas_eV": {"r²SCAN+rVV10": -1.5, "rev-vdW-DF2": -1.12, "optB88-vdW": -1.46, "HSE06-D3(BJ)": -1.64, "ωB97M-V": -1.73, "spread": "0.61 eV (41%)"}, "vibrations": "estimated", "log10_prefactor_per_second_at_250_C": 12.6}, "other_reactions": [{"equation": "O–H* + HfCp(OMe)₃ → O–Hf(OMe)₃* + CpH", "doubts": ["Its way in between the inhibitors wasn't followed all the way from the gas, and may have a higher point.", "Some of these results are doubtful; see the notes after them."], "r²SCAN+rVV10": {"reaction_energy_with_the_by_product_in_the_gas_eV": -0.67}, "notes_on_the_results": {"doubts": ["Other bonds changed too, or an inhibitor was pushed up, and the energies include that."]}}, {"equation": "O–[C₄H₁₂NSi]* + HfCp(OMe)₃ → O–Hf(C₅H₅)(OMe)₂* + [C₄H₁₂NSi]OMe, where the inhibitor's group is in square brackets", "doubts": ["Some of these results are doubtful; see the notes after them."], "r²SCAN+rVV10": {"reaction_energy_with_the_by_product_in_the_gas_eV": 0.6}, "notes_on_the_results": {"doubts": ["Other bonds changed too, or an inhibitor was pushed up, and the energies include that."]}}]}}, "comparison": {"about": "These are calculated steps on ideal slabs, and no forecast of whether or where a film grows, even where the methods agree. A rule that we built on such steps called 22 of 50 published cases of selective deposition rightly (44%), where always saying “no selectivity” gets 25. What follows comes from the same states as the rates above. The precursor's uptake is how often an empty site gains it for at least a second. Where the bound molecule stays that long, every collision is assumed to count, less any that a calculated saddle before that state turns back. Otherwise it's the collisions times the chance of its likeliest reaction that leaves its central atom there. It has a range where a product can fall back or carry that atom off, or where the whole molecule, if it ignored its neighbours, would fill most sites but leaves within a second, as the further step that uses that state up takes a second or no time. Where r²SCAN+rVV10 has a by-product leave within that second, its calculated exit is the further step, and gives no range. By our own criterion the inhibitor stays where a lone molecule takes the layer's form within 100 s at 100 Pa, and then can't return to the gas within a second. A form that loses an H to a metal, or an acidic one to a bare metallic nitride's N or a metal's adsorbed O (whose hop to the metal is assumed), stays instead unless it's over 0.2 eV uphill in free energy, with that H adsorbed or gone as H₂ at 0.1 Pa, and always where we lack the H's energy. The layer is then taken to be complete, unless heat removes one of its molecules, or takes one over the top of a scission on a metal (other than a β hydrogen's), within a second, which may only thin it, and the precursor then has no rate. Nor has it where a form that wouldn't last crosses such a top, or loses one of two fragments other than H, sooner than it returns to the gas. Otherwise, where no form stays the surface is taken to be clean, though a few molecules may still break there, and where only another form does, whose layer wasn't calculated, the precursor has no rate. A layer is full by our own cut-off on what a further molecule gains, and a missing molecule's site is as it was before the inhibitor came. Further bonds, cross-links and reactions of a molecule's leftover ligands are left out, and only a few sorts of loss were searched. A form that has given off a by-product is assumed not to return, though on a hydroxylated oxide it might, by taking a neighbouring OH's proton.", "the_inhibitor's_fate": {"Cu(111)": {"r²SCAN+rVV10": ["has no known fate (its layer's energies and a lone molecule's disagree)", "doesn't stay", "doesn't stay"], "rev-vdW-DF2": ["doesn't stay", "doesn't stay", "doesn't stay"], "optB88-vdW": ["doesn't stay", "doesn't stay", "doesn't stay"]}, "HfO₂": {"r²SCAN+rVV10": ["stays", "stays", "stays"], "rev-vdW-DF2": ["stays", "stays", "stays"], "optB88-vdW": ["stays", "stays", "stays"], "HSE06-D3(BJ)": ["stays", "stays", "stays"], "ωB97M-V": ["stays", "stays", "stays"]}}, "log10_of_the_precursor's_uptake_on_Cu(111)_over_that_on_HfO₂": {"without the inhibitor": {"r²SCAN+rVV10": [-1.2, "-2.5 to -1.4", "-4.4 to -2.4"], "rev-vdW-DF2": [-7.6, -7.7, "-8.5 to -7.0"], "optB88-vdW": ["-5.4 to -4.4", -6.0, "-7.3 to -5.5"], "spread": [6.4, 6.3, 4.6]}}, "at_250_C": {"the inhibitor": "By r²SCAN+rVV10, on Cu(111) the inhibitor doesn't stay, and on HfO₂ it stays. On HfO₂ H₂O removes a better-held molecule of the layer in about 10^1 s (C₄H₁₂NOSi* + H₂O → C₄H₁₃NOSi + OH*, +1.0 eV). What that leaves can differ from the calculated gap. On HfO₂ one more molecule would still lower the free energy, by about 0.7 eV, so a real layer may be denser, and may block better. On HfO₂ each of its molecules keeps a reactive group on its Si, whose further reactions are left out. The film's own surface is like HfO₂, so in this model further doses of the inhibitor would fare on the film as they do there.", "without the inhibitor": "By r²SCAN+rVV10, on Cu(111) the precursor is taken up by reacting (HfCp(OMe)₃ → Hf(OMe)₃* + C₅H₅*), at about 10^2 s⁻¹, or at about 10^3 s⁻¹ if the product of another path (HfCp(OMe)₃ → Hf(C₅H₅)(OMe)₂* + OMe*), which can fall back, is used up at once. On HfO₂ the precursor binds by 2.9 eV and stays, and is assumed to be taken up at every collision, which is an upper limit, as any barrier on its way in is left out. Its calculated uptake is at least tenfold faster on HfO₂ by all 3 methods. It's over 1 s⁻¹ on both by r²SCAN+rVV10."}}, "run_times": {"about": "Measured hours of all the calculations that this pair draws on, most of which other records share. A card is a GPU.", "programs": ["dft", "dft", "PET-MAD-S 1.6.0", "dft-python", "simple-dftd3 1.7"], "r²SCAN+rVV10": {"core_hours": 2483.14}, "rev-vdW-DF2": {"core_hours": 128.56}, "optB88-vdW": {"core_hours": 135.59}, "HSE06-D3(BJ)": {"core_hours": 142.66, "card_hours": 0.23}, "ωB97M-V": {"core_hours": 529.79, "card_hours": 0.41}, "searches, and other runs": {"core_hours": 851.4, "card_hours": 0.32}}}